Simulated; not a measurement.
{"formula": "RbCeCoF6", "space_group": "Imma", "property": "altermagnetism and spin splitting", "method": {"name": "r²SCAN+U (U = 1 eV on Ce and 2.3 eV on Co)", "program": "dft", "known_error": "Its classing of a given order agreed with a second analysis for all 137 antiferromagnets in our tests, and r²SCAN overstated the largest splitting by 40% in the one metal that we set against photoemission (Yang et al., arXiv:2405.12575)."}, "notes": ["These values belong to the calculated collinear order, which may well not be the real one, and another order would have others.", "The splittings leave out spin–orbit coupling, and are between each band and the same band of the other spin at its k-point. A mean splitting is over a mesh of 251 k-points that is skewed to keep off the planes where symmetry allows no splitting. Bands are paired in order of energy, which understates a splitting where they cross.", "The remaining notes are on the crystal's structure and ground state.", "In our tests on five chlorides and bromides, the gap in r²SCAN with a U was up to 1.5 eV too narrow. We have tested no fluoride, whose gap may be several eV too narrow.", "r²SCAN+U can choose the wrong magnetic order, or give one to a crystal that really has none."], "caution": "The crystal's structure or ground state is in some doubt; see the notes after the results.", "structure": {"cell": {"a": 7.341, "b": 7.896, "c": 10.307}, "sites": [["Rb", "4e", 0, 0.25, 0.583], ["Ce", "4a", 0, 0, 0], ["Co", "4c", 0.25, 0.25, 0.25], ["F", "4e", 0, 0.25, 0.1577], ["F", "4e", 0, 0.25, 0.8778], ["F", "16j", 0.2251, 0.0645, 0.3839]], "relaxed_in": "r²SCAN+U (U = 1 eV on Ce and 2.3 eV on Co)", "starting_structure": "a calculated one from the Alexandria database"}, "values": {"is_altermagnet": true, "largest_spin_moment_within_a_sphere_μB": 2.63, "wave_type": "d", "mean_splitting_in_the_top_1_eV_of_filled_states_eV": 0.001, "mean_splitting_in_the_bottom_1_eV_of_empty_states_eV": 0.003, "largest_splitting_in_those_filled_states_eV": 0.004, "is_clearly_below_other_sorts_of_order": false, "best_other_order_less_best_altermagnet_meV_per_magnetic_atom": 0.0}, "ground_state": {"method": "r²SCAN+U", "program": "dft", "energy_above_hull_meV_per_atom": 85, "magnetic_order": "antiferromagnetic", "kind_of_order_is_decided_in_this_method": false}, "notes_on_the_results": {"notes": ["In the calculated order, Co spins are opposed in all of the Co–Co pairs at 3.67 Å. In the calculated order, Ce spins are opposed in all of the Ce–Ce pairs at 3.95 Å. The real crystal's pattern can be another.", "It is an altermagnet, of d-wave type. No translation or inversion takes one spin's atoms to the other's, but a twofold rotation does. So the two spins' bands are split, with a sign that changes across two surfaces through Γ. Of the orders that were searched, the best that isn't an altermagnet lies within 0.5 meV per Ce or Co atom of it, which is too close to rank. An order that alternates from cell to cell is no altermagnet. For each of the 5 distinct ways to double the cell, the one that is most like this order was also run, with no atom moved from this order's own relaxed structure. The lowest of those, which alternates across the (011) planes, lies within 0.5 meV per Ce or Co atom of it, which is too close to rank. The energy that is given for the best other order counts the lowest of the doubled cells too.", "The remaining notes are on the crystal's structure and ground state.", "The magnetic order is undecided, since the lowest states are too close to rank with confidence."]}, "run_times": {"this_property": ["r²SCAN+U single point with band energies (18 atoms, 5×5×5 k-mesh, bands at 125 k-points, spin-polarised): 1.7 min on 16 vCPUs (Intel Xeon).", "r²SCAN+U single point, 6 runs (spin-polarised): from 69 s to 3.0 min (both of those: 36 atoms, 32 k-points) on 16 vCPUs (Intel Xeon), summing to 11 min.", "Together these used 3.4 vCPU-hours."]}}